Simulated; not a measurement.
{"formula": "Hf3AuN", "space_group": "Cmcm", "property": "Mössbauer parameters", "of": {"nucleus": "197Au"}, "method": {"name": "r²SCAN", "program": "dft", "known_error": "Those of linear gold(I) were 11 to 38% too small, and those of square-planar gold(III) up to 1.9 mm/s off, most of all where the measured one is near zero."}, "notes": ["Spin–orbit coupling is left out, which can move the gradients at and beside Hf and Au. In our tests it moved some heavy elements' by next to nothing, and Bi's in Bi₂Se₃ by over half.", "The line was fitted to shifts from −1.47 to +2.45 mm/s, so one outside that range may be further off."], "structure": {"cell": {"a": 3.327, "b": 11.367, "c": 8.905}, "sites": [["Hf", "4c", 0, 0.0455, 0.25], ["Hf", "8f", 0, 0.3728, 0.0471], ["Au", "4c", 0, 0.7504, 0.25], ["N", "4a", 0, 0, 0]], "relaxed_in": "r²SCAN", "starting_structure": "a calculated one from the Alexandria database"}, "values": {"sites": {"Au": {"isomer_shift_mm_per_s": null, "quadrupole_splitting_mm_per_s": 3.96, "Vzz_1e21_V_per_m2": 35.6, "asymmetry": 0.55, "Vzz_axis": "along a"}}}, "ground_state": {"method": "r²SCAN", "program": "dft", "energy_above_hull_meV_per_atom": 0, "magnetic_order": "none"}, "notes_on_the_results": {"notes": ["The parameters are for atoms at rest. Velocities are for the γ ray of 77.3 keV. The splitting has the sign of eQVzz, for the ground level's tabulated quadrupole moment Q of +547 mb (Stone, IAEA, INDC(NDS)-0833, 2021).", "At Au the isomer shift comes out as +6.19 mm/s.", "By Löwdin's projections in the DFT code, Au's d orbitals hold 9.42 electrons, and dxy + dx²−y² − (dxz + dyz)/2 − dz² is −0.07, with z along the axis of Vzz. These counts move charge from anions to cations, so they compare only between sites with like neighbours, and to about 0.03 electron. A positive imbalance makes Vzz more positive, but uneven p orbitals, which aren't counted, often outweigh it.", "The isomer shift is against a source in Pt, from the density at the nucleus by a straight line that is fitted to the measured shifts of 12 sites. It misses those by nearly a fifth of their range, so the shift isn't given as a value."]}, "run_times": {"this_property": ["r²SCAN single point with electric field gradients (10 atoms, 2,430 k-points): 92 s on 16 vCPUs (Intel Xeon).", "r²SCAN single point with electric field gradients on a coarser k-mesh as a check (10 atoms, 1,176 k-points): 2.0 min on 4 vCPUs (Intel Xeon).", "r²SCAN single point (10 atoms, 576 k-points): 45 s on 4 vCPUs (AMD EPYC).", "Together these used 36 vCPU-minutes."]}}